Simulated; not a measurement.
{"formula": "La3PdPt2In3", "space_group": "P-62m", "property": "orbital make-up of the electronic states", "method": {"name": "r²SCAN, with Löwdin's projections of the states", "program": "our DFT code", "known_error": "In our tests on 61 crystals, our DFT code and VASP agreed within 0.05 eV on a centre and 1 point on a share nine times in ten, but another choice of orbitals often changes a share by 10 to 60% of itself, and typically moves a centre by 0.1 eV, or by 0.3 for an early metal's d and 0.7 for a metal's p."}, "notes": ["Our DFT code projects the states on free atoms' orbitals, made orthogonal by Löwdin's method, and our own script averages over energy, so counts and shares are approximate.", "A shell's centre is the mean energy of the middle 80% of its filled states, over all its element's atoms, and its marks are the means around their 10% and 90% points. Its count includes its share of the bonds, so a formally empty shell has one too.", "Energies are from the Fermi level, and states are counted down to −12 eV, or −17 for La 5d, In 5s and In 5p. A shell may have gaps between its marks, so its centre is a mean and needn't be a level. Weight in a distant band can pull a mark far out, and the centre too.", "Densities of states are of both spins, and are converged to about 5%, except beside narrow peaks and in dips. Those at the Fermi level are averaged over about 0.1 eV, so beside a steep edge they take in its tail.", "The rest of the states lies in shells that aren't named, such as most elements' outer s, or in no orbital, as between the atoms. Most metals' empty p shells aren't projected on, so their neighbours' counts and shares take in part of that weight.", "The d shell of La is wide enough to take in part of the neighbours' states, so its weight in the filled states and at the Fermi level can be too high.", "The f shell of La is empty in the free atom, so its count is mixed in from other states, and its weight in the filled states and at the Fermi level depends much on the projection.", "These states are calculated without spin–orbit coupling, which would split In 5p and Pt 5d."], "structure": {"cell": {"a": 7.799, "c": 4.11}, "sites": [["La", "3f", 0.4173, 0, 0], ["Pd", "1a", 0, 0, 0], ["Pt", "2d", "1/3", "2/3", 0.5], ["In", "3g", 0.7551, 0, 0.5]], "relaxed_in": "r²SCAN", "starting_structure": "a calculated one from the Open Quantum Materials Database"}, "values": {"filled_shells": {"La 5d": {"electrons_per_atom": 2.1, "centre_eV": -2.47, "lower_mark_eV": -5.4, "upper_mark_eV": -0.2}, "La 4f": {"electrons_per_atom": 0.2, "centre_eV": -1.86, "lower_mark_eV": -3.8, "upper_mark_eV": -0.1}, "Pd 4d": {"electrons_per_atom": 9.3, "centre_eV": -3.22, "lower_mark_eV": -4.3, "upper_mark_eV": -2.2}, "Pt 5d": {"electrons_per_atom": 8.9, "centre_eV": -3.25, "lower_mark_eV": -3.9, "upper_mark_eV": -2.4}, "In 5s": {"electrons_per_atom": 1.2, "centre_eV": -5.55, "lower_mark_eV": -7.4, "upper_mark_eV": -1.7}, "In 5p": {"electrons_per_atom": 2.0, "centre_eV": -2.26, "lower_mark_eV": -5.2, "upper_mark_eV": -0.3}}, "states_at_the_fermi_level_per_eV_per_atom": 0.82, "mean_states_per_eV_per_atom_in_ranges_from_the_fermi_level": {"−1.5 to 0 eV": 0.53, "−0.3 to 0 eV": 0.74, "0 to 0.3 eV": 0.54, "0 to 1.5 eV": 0.54}, "shares_at_the_fermi_level_percent": {"La 5d": 38, "In 5p": 37, "La 4f": 6, "Pt 5d": 5, "Pd 4d": 4, "In 5s": 2, "the rest": 8}, "states_at_the_fermi_level_per_eV_per_atom_of_its_element": {"La 5d": 0.94, "La 4f": 0.14, "Pd 4d": 0.3, "Pt 5d": 0.2, "In 5s": 0.049, "In 5p": 0.91}}, "ground_state": {"method": "r²SCAN", "program": "our DFT code", "energy_above_hull_meV_per_atom": 0, "magnetic_order": "none"}, "notes_on_the_results": {"notes": ["Within 1.5 eV of the Fermi level the density of states, per eV and atom and averaged over about 0.1 eV, is highest (0.87) at +1.20 eV. Within 1.5 eV of the Fermi level it is lowest (0.22) at −1.40 eV."]}, "run_times": {"this_property": ["Our DFT code, r²SCAN single point with density of states (9 atoms, 324 k-points, 1,600-point k-mesh for the density of states): 29 s on 16 vCPUs (AMD EPYC)."]}}